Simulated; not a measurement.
{"step": "CH2C(C)CH2* + O* → CH2C(C)CH* + OH*", "face": "Mo(111)", "about": "Part of a network of reactions for the thermal atomic layer deposition of Mo on itself. The slab was cut from the crystal at rev-vdW-DF2's lattice (a = 3.149 Å), and is 9.7 Å thick, with its lowest 50% of atoms held. In rev-vdW-DF2 its surface energy is 8% above that of the lowest face that was tried, (110). In rev-vdW-DF2's tests of this slab with Cl, CO and an adatom, a finer k-mesh than the energies' moved an energy of adsorption by up to 0.03 eV (1.5%), a wider cell (where the site was the same) by 0.010 eV (0.6%), and more held layers by 0.06 eV (3.7%), where the percentages are of those energies' mean size.", "method": "Plane-wave PAW DFT in our DFT code. rev-vdW-DF2 made the structures and vibrations, from starts that learned potentials proposed, and r²SCAN+rVV10, optB88-vdW and RPBE are single points on those structures. optB88-vdW is close kin to rev-vdW-DF2, so their agreement shows little, and RPBE has no dispersion, so it binds large fragments too weakly. A star marks what is adsorbed. Each fragment is alone in its cell on a clean face, where a film that grows is crowded and rough. Energies are electronic, with no zero-point energy unless they say so. The slab is Mo84, with its lowest 42 atoms held, in a cell of 1.20 nm² by 25 Å, with a dipole correction. Its k-mesh is 2×2 shifted for structures and 3×3 shifted for energies, which are extrapolated from a Gaussian smearing of 0.2 eV. Each energy had a search for lower electronic states. rev-vdW-DF2's also tested for a magnet, and the other methods have spin only where it found one. Wavenumbers are with the slab held still, so by the reduced mass the stretch of a bond to one of its atoms is too low, by up to about half where that atom is much the lighter. Reactants and products are each at their lowest found, and apart, from runs that aren't among those timed here. Atoms count as bonded within 1.22 times the sum of their covalent radii plus 0.1 Å, and hollows of different stacking aren't told apart.", "search": "The learned potential PET-MAD began 18 scans and 40 guesses with the bonds half made, and refined the lowest, which it also tried at 24 other places. Another learned potential climbed from 32 copies of the lowest tops. DFT tried 2 of the lowest paths, and a lower one may exist. Moves between sites and conformers are taken to be faster than the step. One calculator jumped between all these structures, which is the likely cause of any warning on its trajectory's energy.", "known_errors": ["Against 15 barriers of small molecules on Ru, Rh, Ir and NiAl, derived from measurements (three are those of functionals that match molecular beams, one of them RPBE), the mean absolute error was 0.41 eV (46% of the mean size) in rev-vdW-DF2, 0.50 (55%) in r²SCAN+rVV10, 0.35 (39%) in optB88-vdW and 0.16 (18%) in RPBE. On average rev-vdW-DF2 put the 7 from the gas 0.56 eV (77%) too low, the 5 splittings on the surface 0.29 eV (31%) too low and the 3 recombinations 0.28 eV (22%) too high. In rev-vdW-DF2, 29 differences between them of over 0.2 eV (0.87 on average) were 58% off, and 86% had the right sign. So rev-vdW-DF2 missed our pass mark (0.2 eV and 25%, with differences under 50% off and 85% right in sign). RPBE met it. Trends between faces are barely tested. No measured case had a halogen, a precursor or a large ligand, or was on Mo or a silicide.", "A random 162 steps were searched again on PET-MAD alone, about three times as hard and from another seed. In rev-vdW-DF2 its top was over 0.1 eV lower (about 14% of a typical barrier) in 24, and that much higher in 11. Only 10 of the lower ones were converged saddles that lead to the products, and those were at most 0.5 eV lower.", "As a test of the program alone, VASP made r²SCAN+rVV10 single points on the same structures for 1099 steps of smaller fragments without spin. Its barriers differed from our DFT code's by a mean 0.004 eV (0.6% of their mean size), and by at most 0.03."], "outcome": "The top is a saddle that was converged on DFT's forces, with a negative curvature along its mode. DFT relaxations from its two sides gave the structures before and after it. Those could stop at 0.05 eV/Å, so either may be a shelf and no true minimum.", "top_above_the_reactants_eV": {"rev-vdW-DF2": 0.92, "r²SCAN+rVV10": 0.94, "optB88-vdW": 0.94, "RPBE": 0.8, "range": "0.14 eV, 16% of their mean size (0.02 eV without RPBE)"}, "reaction_energy_eV": {"rev-vdW-DF2": 0.22, "r²SCAN+rVV10": 0.12, "optB88-vdW": 0.27, "RPBE": 0.13, "range": "0.15 eV, 81% of their mean size (0.15 eV without RPBE)", "signs": "agree"}, "rates": {"about": "By transition-state theory, at kT/h over the highest in free energy of the top and the two sides, with no tunnelling, diffusion or count of equivalent paths. Where two fragments meet, a constant is per site, and is to be multiplied by both coverages. The adsorbate's atoms vibrate harmonically on a rigid slab, with imaginary modes and those under 50 cm⁻¹ raised to that, which understates the entropy of what is loosely bound.", "°C": [200, 300, 400], "forward": {"rev-vdW-DF2_zero_point_change_to_the_top_eV": -0.12, "rev-vdW-DF2_prefactor_over_the_top_at_300_°C_per_s": "5.1e+12", "log10_rate_constant_per_s": {"rev-vdW-DF2": [4.2, 5.7, 6.8], "r²SCAN+rVV10": [3.9, 5.4, 6.5], "optB88-vdW": [3.9, 5.4, 6.5], "RPBE": [5.4, 6.7, 7.6], "range": [1.5, 1.3, 1.1], "range_without_RPBE": [0.3, 0.3, 0.3]}}, "backward": {"rev-vdW-DF2_zero_point_change_to_the_top_eV": -0.07, "rev-vdW-DF2_prefactor_over_the_top_at_300_°C_per_s": "2.0e+12", "log10_rate_constant_per_s": {"rev-vdW-DF2": [5.7, 6.8, 7.6], "r²SCAN+rVV10": [4.4, 5.7, 6.7], "optB88-vdW": [6.0, 7.1, 7.8], "RPBE": [6.0, 7.0, 7.8], "range": [1.6, 1.4, 1.1], "range_without_RPBE": [1.6, 1.4, 1.1]}}}, "in_rev-vdW-DF2": {"apart": {"CH2C(C)CH2*": "C to 4 Mo; C to 1 Mo (×2); C to 2 Mo; H to 1 Mo", "O*": "O to 4 Mo", "CH2C(C)CH*": "C to 4 Mo; C to 1 Mo; C to 3 Mo; C to 2 Mo", "OH*": "O to 2 Mo"}, "along_the_path": {"before": {"eV_against_the_top_on_the_structures_mesh": -0.64, "parting_C6–H8_Å": 1.14, "forming_H8–O9_Å": 2.54, "bonded": "C to 4 Mo; C to 1 Mo (×2); C to 2 Mo; H to 1 Mo; O to 2 Mo"}, "top": {"eV_against_the_top_on_the_structures_mesh": 0.0, "parting_C6–H8_Å": 1.45, "forming_H8–O9_Å": 1.27, "bonded": "C to 4 Mo; C to 1 Mo (×3); O to 2 Mo"}, "after": {"eV_against_the_top_on_the_structures_mesh": -0.52, "parting_C6–H8_Å": 2.65, "forming_H8–O9_Å": 0.98, "bonded": "C to 4 Mo; C to 1 Mo (×2); C to 2 Mo; O to 2 Mo"}}, "at_the_top": {"bonds_to_the_slab_Å": {"C1–Mo(s)": [2.07, 2.2, 2.21, 2.25], "C2–Mo(s)": [2.33], "C3–Mo(s)": [2.29], "C6–Mo(s)": [2.13], "O9–Mo(s)": [2.03, 2.06]}, "own_bonds_Å": {"C1–C2": 1.46, "C2–C3": 1.42, "C3–H4": 1.09, "C3–H5": 1.1, "C2–C6": 1.46, "C6–H7": 1.11}, "bader_charge_e": -2.39, "bader_charges_e": {"C1": -0.93, "C2": -0.07, "C3": -0.24, "H4": 0.04, "H5": 0.04, "C6": -0.56, "H7": 0.01, "H8": 0.38, "O9": -1.06}, "work_function_eV": {"clean": 4.27, "with_it": 4.24}, "d_band_centre_of_the_bonded_atoms_when_clean_eV": -0.16, "largest_move_of_a_slab_atom_Å": 0.25, "wavenumbers_cm-1": "1428i 165 183 279 308 320 342 399 458 511 541 589 606 623 734 787 917 980 1071 1142 1229 1287 1308 1415 2912 3000 3100", "structure_Å": "C1 0.00 0.00 0.43; C2 0.38 0.91 1.51; C3 1.49 0.52 2.30; H4 1.93 1.22 3.01; H5 1.64 -0.55 2.50; C6 -0.28 2.21 1.53; H7 -0.10 2.77 2.46; H8 -1.59 1.61 1.47; O9 -2.55 0.79 1.23; Mo(s) -0.39 0.95 -1.53; Mo(s) 0.49 -1.66 -0.71; Mo(s) 2.19 0.44 0.11; Mo(s) -2.01 -0.84 0.15; Mo(s) -1.23 3.40 0.04; Mo(s) -3.00 1.46 -0.66"}}, "run_times": ["a search for a fragment's poses with the learned potential PET-MAD (92 atoms): 473 s on 16 vCPUs (AMD EPYC).", "a search for a step's saddles with the learned potential PET-MAD (93 atoms): 1,434 s on 16 vCPUs (AMD EPYC).", "rev-vdW-DF2 search for a saddle and its ends in our DFT code, with the learned potential PET-MAD choosing the steps (93 atoms): 898 s on 16 vCPUs (AMD EPYC).", "rev-vdW-DF2 relaxation of a slab in our DFT code (84 atoms): 71 s on 16 vCPUs (Intel Xeon).", "rev-vdW-DF2 single point on a slab in our DFT code, with a search for lower electronic states, 3 runs (84 to 93 atoms): 55 to 1,678 s each on 16 vCPUs (AMD EPYC, Intel Xeon).", "r²SCAN+rVV10 single point on a slab in our DFT code, with a search for lower electronic states, 2 runs (84 to 93 atoms): 183 to 355 s each on 16 vCPUs (AMD EPYC).", "optB88-vdW single point on a slab in our DFT code, with a search for lower electronic states, 2 runs (84 to 93 atoms): 81 to 138 s each on 16 vCPUs (AMD EPYC, Intel Xeon).", "RPBE single point on a slab in our DFT code, with a search for lower electronic states, 2 runs (84 to 93 atoms): 68 to 168 s each on 16 vCPUs (AMD EPYC, Intel Xeon).", "searches for saddles and their ends with a learned potential, and not DFT (93 atoms): 22 s on one shared H100.", "rev-vdW-DF2 force constants of an adsorbate by finite differences in our DFT code, 2 runs (93 atoms): 1,235 to 1,329 s each on 16 vCPUs (Intel Xeon)."]}